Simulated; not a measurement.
{"formula": "PdHBr4", "space_group": "C2/c", "property": "relaxed structure and formation energy", "method": {"name": "r²SCAN+rVV10", "program": "dft", "known_error": "On layered crystals in our tests, it missed measured formation enthalpies by 0.08 eV per atom and volumes by 1.9% on average. Its competing phases and elements may have used any of our builds. Put on one zero, their energies agreed within 0.13 meV per atom in nine of ten, but about one magnetic run in fifty ended in another state."}, "notes": ["The hull is built from a list of measured and predicted phases of these elements, in the same method. Most of those were relaxed by a learned potential and then loosely by DFT, which in a few left the potential's cell as it was.", "In our tests the cohesive energies of 22 transition metals missed by 0.4 eV per atom on average, and a compound carries its elements' errors in proportion.", "The states at the Fermi level are averaged over about 0.1 eV.", "A label such as Br1 counts that element's sites, in the structure's order.", "The formation energy is relative to fcc Pd (ferromagnetic in r²SCAN+rVV10, unlike the real metal; the moments lower that metal by about 10 meV per Pd atom), H₂ molecules and solid Br₂.", "Our list of phases has no other structure of this formula, so none was compared.", "Without a U, r²SCAN+rVV10 can turn an insulating oxide or halide with moments into a metal.", "r²SCAN+rVV10 can give a metal moments that are too large, or that the real one lacks, and can choose the wrong order."], "caution": "Some of these results are doubtful; see the notes after them.", "structure": {"cell": {"a": 5.978, "b": 17.422, "c": 6.454, "beta": 97.56}, "sites": [["Pd", "4e", 0, 0.054, 0.25], ["H", "4e", 0, 0.6542, 0.25], ["Br", "8f", 0.2389, 0.1602, 0.1095], ["Br", "8f", 0.2409, 0.0513, 0.5931]], "relaxed_in": "r²SCAN+rVV10", "before_relaxation": {"source": "a calculated one from the Alexandria database", "space_group": "C2/c", "cell": {"a": 6.205, "b": 17.293, "c": 6.697, "beta": 102.05}, "sites": [["Pd", "4e", 0, 0.0566, 0.25], ["H", "4e", 0, 0.6575, 0.25], ["Br", "8f", 0.2275, 0.1661, 0.1327], ["Br", "8f", 0.237, 0.0469, 0.6112]]}}, "values": {"formation_energy_eV_per_atom": -0.243, "energy_above_hull_meV_per_atom": 79, "cohesive_energy_eV_per_atom": 2.36, "band_gap_eV": 0.0, "states_at_fermi_level_per_eV_per_atom": 0.28, "unenhanced_sommerfeld_coefficient_mJ_per_K2_per_mol_of_atoms": 0.67, "density_g_per_cm3": 4.26, "volume_Å3_per_atom": 27.76, "magnetic_order": "ferromagnetic", "kind_of_order_is_decided_in_this_method": false, "net_moment_μB_per_formula_unit": 1.0, "dimensions_of_bonding": 2, "is_polar": false, "nearest_neighbours_Å": {"H–Br": 1.7, "Pd–Br": 2.48}, "neighbours": {"Pd": "6 Br (2 at 2.48, 2 at 2.57 and 2 at 2.62 Å) [PdBr₆ octahedron, angles 86 to 93°]", "H": "2 Br at 1.70 Å (173° apart)", "Br1": "1 H at 1.70 Å and 1 Pd at 2.57 Å", "Br2": "2 Pd at 2.48 and 2.62 Å (94° apart)"}, "shortest_distances_of_other_pairs_Å": {"Pd–Pd": 3.74}, "lowest_mixture_of_other_formulas": [{"formula": "PdBr3", "space_group": "C2/c", "share_of_atoms": 0.667, "formation_energy_eV_per_atom": -0.351, "structure_is_by_analogy": true}, {"formula": "HBr", "space_group": "Cmc2_1", "share_of_atoms": 0.333, "formation_energy_eV_per_atom": -0.264, "structure_is_from": "the Materials Project"}], "energy_above_that_mixture_meV_per_atom": 79}, "notes_on_the_results": {"notes": ["DFT reaches this structure both by itself and after a learned potential has taken the relaxation's first steps. No distortion of lower symmetry was looked for, except any that an order of spins or orbitals brings, so the crystal may be unstable against one.", "Through its 6 Br, Pd shares edges with 2 Pd.", "The strongest bonds, judged by their lengths, form layers, and the shortest contact between those is Br–Br at 3.44 Å.", "The magnetic order is undecided, since the lowest states are too close to rank with confidence.", "It has no gap, as the valence and conduction bands overlap, by at least 0.31 eV."]}, "run_times": {"relaxation_and_ground_state": ["The learned potential PET-MAD, first guess at the structure, which DFT may not use (12 atoms): 12 s on 4 vCPUs (Intel Xeon).", "r²SCAN+rVV10 single point, 3 runs (12 atoms): from 14 s (60 k-points, light settings) to 25 s (36 k-points, spin-polarised) on 4 vCPUs (Intel Xeon), summing to 63 s.", "r²SCAN+rVV10 single point, 20 runs (spin-polarised, light settings): from 7 s (12 atoms, 60 k-points) to 44 s (48 atoms, 24 k-points) on 16 vCPUs (Intel Xeon), summing to 5.2 min.", "r²SCAN+rVV10 relaxation, 6 runs (12 atoms, spin-polarised): from 13 s (48 k-points, 2 steps) to 48 s (108 k-points, 7 steps) on 16 vCPUs (Intel Xeon), summing to 3.0 min.", "r²SCAN+rVV10 single point with band energies, 5 runs (12 atoms, 270 k-points, spin-polarised): from 25 s (bands at 10 k-points) to 41 s (bands at 204 k-points) on 16 vCPUs (Intel Xeon), summing to 2.6 min.", "Together these used 3.0 vCPU-hours."]}}